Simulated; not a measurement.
{"formula": "GaSe", "space_group": "R3m", "property": "core-level shift in X-ray photoemission", "of": {"line": "Se 3d", "reference": "2H-NbSe₂, in space group 194"}, "method": {"name": "r²SCAN without spin–orbit coupling, with a core electron taken out of one atom in a supercell of 64 atoms, and the valence electrons relaxed (ΔSCF). Our own script subtracts the reference crystal's result", "program": "VASP 6.6.1, with our DFT code and pydefect 0.10.1 for a charged supercell's images", "known_error": "In our tests on 31 lines of mostly covalent crystals with a gap and no oxygen or halogen, it missed the measured shifts by 0.3 eV on average, usually too high, and by about 0.9 in diamond, AlN and ZnS, while in ionic oxides most shifts were about 1 eV too high."}, "notes": ["The hole leaves the supercell charged. The screening part includes a correction of +0.26 eV for its periodic images, with the electrons' permittivity of 5.7 to 7.4 that our DFT code gives in r²SCAN.", "Counted from the valence band's top, as the known error's measurements of such crystals are too, a shift tells as much of that top as of the atom's charge. Counted from the Fermi level, as most spectra are, the line would lie higher by up to that top's real distance from the conduction band. The top is r²SCAN's, whose error differs between kinds of state, so a small shift between two crystals with unlike tops may be the functional's.", "The sites of Se are numbered as the structure lists them, and a value without a site is the mean over its atoms.", "A positive shift is a higher binding energy than the reference's. The initial-state part is from the level's depth in the ground state, and the screening part is positive where the hole is screened less well than in the reference. Satellites, vibrations and surfaces are left out.", "The level's depth is from the crystal's own cell, and the screening part from two runs of the supercell with the same settings, with the hole and without. There the hole's atom is a species of its own, and the others may have softer PAW files.", "The reference was calculated at its measured structure.", "The remaining notes are on the crystal's structure and ground state.", "The gap in r²SCAN+rVV10 is typically 20 to 30% too narrow, by our tests."], "values": {"binding_energy_from_the_valence_band_top_eV": 54.25, "binding_energy_shift_eV": 1.15, "initial_state_part_eV": 0.52, "screening_part_eV": 0.63, "binding_energy_from_the_valence_band_top_by_site_eV": {"Se1": 54.25, "Se2": 54.25}, "binding_energy_shift_by_site_eV": {"Se1": 1.15, "Se2": 1.15}, "initial_state_part_by_site_eV": {"Se1": 0.52, "Se2": 0.52}, "screening_part_by_site_eV": {"Se1": 0.63, "Se2": 0.63}, "counted_from": "the valence band's top", "reference_counted_from": "the Fermi level"}, "structure": {"cell": {"a": 3.755, "c": 24.09}, "sites": [["Ga", "3a", 0, 0, 0], ["Ga", "3a", 0, 0, 0.1009], ["Se", "3a", 0, 0, 0.2853], ["Se", "3a", 0, 0, 0.4823]], "relaxed_in": "r²SCAN+rVV10", "starting_structure": "a calculated one from the Materials Project"}, "ground_state": {"method": "r²SCAN+rVV10", "program": "our DFT code", "energy_above_hull_meV_per_atom": 0, "magnetic_order": "none"}, "run_times": {"this_property": ["Our DFT code, r²SCAN DFPT permittivity and Born charges with their ground state (4 atoms, 242 k-points, 800-point k-mesh for the density and further k-points of its own for the field's response): 60 s on 4 vCPUs (AMD EPYC).", "pydefect, image-charge correction: 2 s on 4 vCPUs (AMD EPYC).", "Its runs, timed or not, include those on its reference."]}}